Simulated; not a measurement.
{"material": "amorphous Ge₄₄As₂₆Se₂₀Te₁₀", "family": "selector and phase-change alloys", "design": {"base": "Ge", "second": "Te", "second_percent": 10, "third": "Se", "third_percent": 20, "fourth": "As", "fourth_percent": 26}, "nominal_atomic_percent": {"As": 26.0, "Ge": 44.0, "Se": 20.0, "Te": 10.0}, "method": "One cell of this glass, which learned potentials quenched from the melt and DFT then relaxed. One cell's values scatter about the glass's. The melts were cooled under a load, which was chosen to bring six trial glasses near their measured densities. So fast a quench leaves more disorder than a real glass has, and the composition may really crystallise or unmix. VASP then calculated the cells in r²SCAN+rVV10 at one k-point, without spin. A cell counts as relaxed if no force is over 0.15 eV/Å. A learned potential proposes how the ions follow a strain or a field, and directions in which it slides are pinned. That can leave one cell's modulus a fifth too high. The moduli are Voigt's averages, an upper bound. Neighbours are counted within 0.4 Å of the sum of their covalent radii but not across four-membered rings, and their means are over the atoms. The mean bond length averages each kind of bond's median. The formation energy is from the elements' crystals and molecules, whose runs had their own cutoff and k-meshes, with no correction. The electrons' responses are plain r²SCAN's. The spectrum is of independent electrons on a finer mesh, with the empty bands raised by HSE06's shift. Tauc's line is fitted where α is 100,000 to 400,000 per cm. The index is at 1550 nm, from that spectrum alone. The index leaves out the defects' absorption, below the Tauc gap or under 0.25 eV in r²SCAN. A nearly gapless cell's index can be a fifth from the others'.", "check_against_measurements": {"summary": "Against measurements on chalcogenide films and glasses, this method's mean error, and its root-mean-square error in a change, were: density 3% low and 4% (32 cases, and 1 with no value); Young's modulus 14% low and 20% (32 cases); index 7% high and 11% (18 cases); dielectric constant κ 4% high and 24% (8 cases, and 2 with no value); Tauc gap 22% low and 29% (27 cases). Over amorphous materials of all sorts, they were 1% high and 2% for 50 bond lengths, and 1% high and 13% for 53 coordination numbers. Between like materials the Tauc gap did no better than predicting no change. There were too few cases to judge dielectric constant κ. No formation energy or thermal conductivity was compared.", "properties": {"density": {"bar": "met", "least_change_taken_as_resolved": "10%"}, "Young's modulus": {"bar": "missed, with an error in a change of 20%, against a bar of 13% and 44% for predicting no change", "least_change_taken_as_resolved": "22%"}, "refractive index": {"bar": "missed, with an error in a change of 11%, against a bar of 3.5% and 22% for predicting no change", "least_change_taken_as_resolved": "13%"}, "mean bond length": {"bar": "missed, with an error in a change of 2.7% among films, against a bar of 2% and 22% for predicting no change", "least_change_taken_as_resolved": "4%"}, "mean coordination number": {"bar": "missed, with an error in a change of 13% (15% among films), against a bar of 10% and 69% for predicting no change", "least_change_taken_as_resolved": "17%"}}, "failed": {"Tauc gap, between like materials": "an error in a change of 29%, against a bar of 9% and 24% for predicting no change"}}, "atoms_in_the_cell": {"As": 26, "Ge": 44, "Se": 20, "Te": 10}, "density_g_per_cm3": 5.134, "youngs_modulus_gpa": 38.622, "mean_coordination": 3.3, "mean_bond_length_angstrom": 2.525, "formation_energy_ev_per_atom": 0.02, "bulk_modulus_gpa": 27.335, "shear_modulus_gpa": 15.272, "failures": [], "structure_from_the_learned_potential": {"cubic_cell_side_angstrom": 13.725, "positions_angstrom": {"As": [[5.713, 12.107, 7.355], [12.987, 2.822, 6.57], [5.88, 0.84, 7.644], [7.541, 5.789, 11.169], [11.46, 4.586, 9.895], [12.956, 9.272, 0.871], [5.089, 4.442, 7.924], [3.641, 10.369, 10.902], [6.688, 9.877, 9.906], [4.759, 0.863, 1.696], [13.585, 10.744, 11.641], [10.03, 5.694, 11.622], [5.182, 4.035, 4.33], [11.105, 3.485, 5.125], [13.488, 6.983, 11.12], [10.238, 3.66, 13.002], [8.479, 0.789, 13.045], [12.292, 3.137, 11.745], [7.744, 12.195, 13.115], [2.63, 12.331, 4.555], [9.764, 1.203, 7.854], [13.498, 0.816, 5.241], [2.489, 5.702, 5.245], [6.04, 4.242, 0.124], [0.932, 2.763, 2.986], [8.103, 11.678, 6.724]], "Ge": [[1.299, 3.55, 5.346], [6.999, 5.782, 8.703], [7.193, 2.431, 4.829], [3.995, 3.368, 9.882], [5.056, 12.365, 4.97], [9.568, 3.372, 8.966], [3.251, 8.867, 12.998], [1.445, 6.666, 9.271], [11.333, 8.995, 5.638], [9.68, 1.366, 5.332], [6.04, 1.527, 13.094], [12.038, 2.96, 2.902], [1.152, 8.608, 2.493], [2.338, 0.364, 2.724], [11.494, 13.179, 5.485], [4.274, 4.516, 12.1], [3.274, 6.092, 7.61], [7.513, 8.244, 11.661], [0.084, 4.976, 12.433], [1.88, 12.013, 11.126], [7.489, 9.473, 5.807], [9.978, 11.202, 13.332], [2.325, 9.127, 9.189], [5.603, 6.436, 1.257], [4.058, 0.903, 9.377], [1.11, 12.554, 1.044], [12.538, 11.605, 0.04], [0.585, 7.2, 5.579], [8.805, 10.435, 8.757], [10.688, 8.369, 0.883], [1.784, 13.163, 8.862], [2.498, 4.286, 1.685], [1.824, 0.065, 6.353], [12.395, 9.746, 9.63], [11.64, 13.275, 8.029], [7.039, 8.147, 7.954], [7.156, 12.386, 10.72], [6.251, 0.407, 3.65], [7.74, 0.655, 9.222], [0.706, 8.664, 12.648], [11.286, 4.681, 1.239], [4.721, 3.279, 2.028], [9.124, 0.935, 1.679], [3.969, 8.199, 4.878]], "Se": [[2.52, 10.568, 1.419], [9.154, 8.473, 4.506], [1.989, 13.687, 12.811], [1.665, 9.334, 4.924], [9.478, 10.184, 1.746], [9.559, 8.255, 8.272], [12.476, 7.227, 4.124], [3.176, 6.656, 1.525], [5.689, 10.101, 4.186], [7.663, 2.831, 10.357], [2.129, 3.669, 13.056], [3.065, 2.132, 6.182], [4.154, 8.446, 7.448], [5.087, 13.496, 11.404], [9.738, 6.423, 1.812], [13.287, 6.959, 7.686], [8.799, 4.927, 7.343], [13.346, 5.838, 0.891], [11.534, 0.847, 1.846], [8.176, 12.891, 2.979]], "Te": [[4.113, 6.899, 11.128], [8.387, 3.252, 2.557], [0.555, 10.759, 7.902], [1.462, 3.845, 9.482], [6.549, 6.178, 3.723], [10.6, 11.865, 10.026], [13.352, 0.733, 9.62], [10.147, 8.824, 12.022], [12.233, 11.18, 4.107], [6.39, 8.772, 0.279]]}}, "structure_relaxed_by_dft": {"cubic_cell_side_angstrom": 13.728, "positions_angstrom": {"As": [[5.695, 12.039, 7.379], [13.011, 2.818, 6.628], [5.834, 0.773, 7.701], [7.577, 5.786, 11.153], [11.488, 4.444, 9.909], [12.953, 9.318, 0.894], [5.112, 4.469, 7.936], [3.693, 10.48, 10.87], [6.656, 9.652, 9.722], [4.677, 0.916, 1.848], [13.604, 10.783, 11.641], [10.091, 5.689, 11.574], [5.175, 4.098, 4.307], [11.095, 3.411, 5.172], [13.547, 6.983, 11.088], [10.248, 3.676, 13.026], [8.456, 0.734, 13.148], [12.301, 3.068, 11.824], [7.687, 12.181, 13.186], [2.601, 12.307, 4.557], [9.706, 1.102, 7.837], [13.507, 0.781, 5.362], [2.502, 5.67, 5.185], [6.024, 4.134, 0.105], [0.919, 2.708, 2.956], [8.087, 11.672, 6.674]], "Ge": [[1.288, 3.52, 5.308], [7.064, 5.759, 8.691], [7.181, 2.553, 4.931], [3.997, 3.387, 9.883], [5.021, 12.329, 5.007], [9.579, 3.242, 8.981], [3.258, 8.889, 13.012], [1.485, 6.639, 9.211], [11.379, 8.983, 5.581], [9.636, 1.277, 5.299], [6.076, 1.561, 13.358], [12.076, 2.913, 2.965], [1.262, 8.639, 2.408], [2.298, 0.398, 2.771], [11.484, 13.066, 5.491], [4.261, 4.519, 12.111], [3.333, 6.153, 7.544], [7.589, 8.236, 11.573], [0.146, 4.94, 12.369], [1.887, 12.056, 11.143], [7.495, 9.463, 5.747], [9.928, 11.193, 13.388], [2.381, 9.163, 9.146], [5.662, 6.521, 1.118], [4.031, 0.921, 9.439], [1.029, 12.616, 1.07], [12.507, 11.632, 0.013], [0.564, 7.124, 5.512], [8.784, 10.419, 8.724], [10.692, 8.347, 0.916], [1.738, 13.177, 8.888], [2.281, 4.586, 1.808], [1.901, 0.084, 6.374], [12.451, 9.755, 9.61], [11.634, 13.254, 8.04], [7.188, 8.056, 7.859], [6.916, 12.308, 10.792], [6.198, 0.467, 3.79], [7.704, 0.541, 9.291], [0.703, 8.689, 12.67], [11.346, 4.654, 1.278], [4.509, 3.39, 2.016], [9.075, 0.933, 1.787], [4.04, 8.146, 4.785]], "Se": [[2.507, 10.627, 1.332], [9.164, 8.396, 4.503], [1.937, 0.015, 12.83], [1.672, 9.233, 4.86], [9.479, 10.175, 1.8], [9.657, 8.253, 8.248], [12.393, 7.091, 4.14], [3.271, 7.069, 1.304], [5.744, 10.1, 4.103], [7.694, 2.745, 10.371], [2.153, 3.723, 13.181], [3.135, 2.18, 6.13], [4.226, 8.451, 7.393], [5.084, 0.034, 11.588], [9.75, 6.38, 1.839], [13.323, 6.95, 7.662], [8.885, 4.885, 7.385], [13.299, 5.919, 0.762], [11.484, 0.802, 1.904], [8.065, 12.874, 3.024]], "Te": [[4.089, 6.915, 11.155], [8.329, 3.278, 2.597], [0.536, 10.794, 7.845], [1.44, 3.86, 9.471], [6.524, 6.296, 3.644], [10.599, 11.824, 10.044], [13.316, 0.82, 9.601], [10.21, 8.834, 12.043], [12.418, 11.158, 4.043], [6.419, 8.877, 0.109]]}}, "run_times": ["melt and quench on a learned NEP in LAMMPS, and an anneal on PET-MAD-S 1.6, 6 runs (100 atoms): 1,473 to 1,589 s each on 4 vCPUs (AMD EPYC).", "r²SCAN+rVV10 relaxation in VASP, 6 runs (100 atoms): 368 to 917 s each on 16 vCPUs (AMD EPYC, Intel Xeon).", "r²SCAN response to a field in VASP, 2 runs (100 atoms): 2,757 to 5,020 s each on 16 vCPUs (AMD EPYC).", "r²SCAN+rVV10 force constants in VASP, 2 runs (100 atoms): 444 to 526 s each on 16 vCPUs (Intel Xeon).", "r²SCAN+rVV10 elastic constants in VASP, 6 runs (100 atoms): 814 to 1,045 s each on 16 vCPUs (AMD EPYC).", "HSE06 levels in VASP, 4 runs (100 atoms): 131 to 190 s each on 16 vCPUs (AMD EPYC, Intel Xeon).", "r²SCAN optical spectrum in VASP, 4 runs (100 atoms): 332 to 520 s each on 16 vCPUs (AMD EPYC, Intel Xeon).", "r²SCAN response to a field in VASP, with no result, 2 runs: 93 to 135 s each on 16 vCPUs (AMD EPYC)."]}